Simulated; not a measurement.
{"formula": "Y2S3", "space_group": "P2_1/m", "property": "relaxed structure and ground state", "method": {"name": "r²SCANh", "program": "dft", "in_general": "The crystal is relaxed with density functional theory in a plane-wave PAW code, using r²SCANh, a hybrid of r²SCAN with a tenth of exact exchange, with spin. DFT starts from a learned potential's guess (PET-MAD or PET-OMat) where that lies near the starting structure, and from the starting structure too where the guess goes far. A few collinear magnetic orders are tried wherever a moment survives, and the relaxation keeps the starting symmetry unless such an order lowers it. All this is at 0 K, for perfectly ordered crystals, without zero-point energy, spin–orbit coupling, a Hubbard U or long-range dispersion forces. Here r²SCAN relaxes each crystal first and searches its magnetic orders. r²SCANh then relaxes it again on a coarser k-mesh, and its energy is corrected to the usual mesh by the change that r²SCAN shows between the two. That leaves an error of about 2 meV per atom in an insulator, and up to 20 in a metal. Where both functionals give a crystal no moments and a gap of over 0.15 eV, and r²SCAN shows that the coarser mesh displaces its structure, that is corrected in the same way."}, "values": {"volume_Å3_per_atom": 23.88, "density_g_per_cm3": 3.81, "formation_energy_eV_per_atom": -2.445, "band_gap_eV": 2.45, "least_direct_gap_eV": 2.45, "magnetic_order": "none"}, "structure": {"cell": {"a": 10.195, "b": 4.032, "c": 17.628, "beta": 98.64}, "sites": [["Y", "2e", 0.0128, 0.25, 0.101], ["Y", "2e", 0.3112, 0.25, 0.4799], ["Y", "2e", 0.3127, 0.25, 0.7797], ["Y", "2e", 0.3757, 0.25, 0.07], ["Y", "2e", 0.6703, 0.25, 0.7184], ["Y", "2e", 0.9513, 0.25, 0.3853], ["S", "2e", 0.1322, 0.25, 0.9688], ["S", "2e", 0.1818, 0.25, 0.3186], ["S", "2e", 0.2304, 0.25, 0.6274], ["S", "2e", 0.4487, 0.25, 0.9248], ["S", "2e", 0.4925, 0.25, 0.2318], ["S", "2e", 0.5493, 0.25, 0.5756], ["S", "2e", 0.79, 0.25, 0.8686], ["S", "2e", 0.8617, 0.25, 0.2177], ["S", "2e", 0.8843, 0.25, 0.5326]], "relaxed_in": "r²SCANh", "starting_structure": "a measured one from the Crystallography Open Database", "before_relaxation": {"space_group": "P2_1/m", "cell": {"a": 10.174, "b": 4.011, "c": 17.523, "beta": 98.6}, "sites": [["Y", "2e", 0.0132, 0.25, 0.102], ["Y", "2e", 0.3111, 0.25, 0.4797], ["Y", "2e", 0.3131, 0.25, 0.7798], ["Y", "2e", 0.375, 0.25, 0.0699], ["Y", "2e", 0.6711, 0.25, 0.719], ["Y", "2e", 0.9507, 0.25, 0.3847], ["S", "2e", 0.1337, 0.25, 0.9683], ["S", "2e", 0.1794, 0.25, 0.3155], ["S", "2e", 0.2326, 0.25, 0.6269], ["S", "2e", 0.4486, 0.25, 0.9243], ["S", "2e", 0.4923, 0.25, 0.232], ["S", "2e", 0.5495, 0.25, 0.5758], ["S", "2e", 0.7891, 0.25, 0.8698], ["S", "2e", 0.8629, 0.25, 0.2183], ["S", "2e", 0.8847, 0.25, 0.5333]]}}, "measured": ["Measured at 293 K: a = 10.174 Å, b = 4.011 Å, c = 17.523 Å and β = 98.60° (European Journal of Solid State and Inorganic Chemistry 29, 1015, 1992; COD 4030479). The relaxed volume is 1.3% larger. In the measured cell, the relaxed fractional coordinates put every atom within 0.06 Å of its measured place."], "notes_on_the_results": {"notes": ["Relaxed Y₂S₃: space group P2_1/m, 30 atoms in the primitive cell, 23.88 Å³ per atom, 3.81 g/cm³", "Neighbours: Y1 and Y3 have 6 S at 2.69 to 2.86 Å [YS₆ octahedron, angles 77 to 109°]. Y2, Y4 and Y6 have 7 S at 2.69 to 2.96 Å. Y5 has 6 S at 2.63 to 2.83 Å [YS₆ octahedron, angles 84 to 99°]. S1, S2 and S3 have 4 Y at 2.66 to 2.95 Å. S4 and S6 have 4 Y at 2.63 to 2.77 Å. S5 and S7 have 5 Y at 2.74 to 2.94 Å. S8 has 4 Y (2 at 2.69, 1 at 2.75 and 1 at 2.96 Å). S9 has 5 Y (1 at 2.78, 2 at 2.82 and 2 at 2.87 Å). The shortest Y–Y distance is 3.79 Å.", "Formation energy: −2.445 eV per atom, from hcp Y (space group P6_3/mmc, ferromagnetic in the lowest state that our search found in r²SCANh, unlike the real metal; the moments lower it by about 75 meV per atom) and orthorhombic S₈ (space group Fddd).", "Magnetism: no moments.", "r²SCAN had relaxed the crystal to 23.92 Å³ per atom.", "Band gap (r²SCANh): 2.45 eV, direct, at Γ. On this structure r²SCAN's gap is 1.88 eV, and direct."]}, "run_times": {"this_calculation": ["r²SCAN single point, 3 runs (30 atoms): from 13 s to 15 s (both of those: 60 k-points) on 16 vCPUs (AMD EPYC), summing to 42 s.", "r²SCAN single point (30 atoms, 10 k-points): 28 s on 4 vCPUs (Intel Xeon).", "r²SCAN relaxation (30 atoms, 16 k-points, 6 steps): 13 s on 16 vCPUs (AMD EPYC).", "r²SCANh relaxation (30 atoms, 10 k-points, 5 steps): 3.0 min on 32 vCPUs (Intel Xeon).", "r²SCAN single point with band energies, 2 runs (30 atoms, 16 k-points): 6 s (bands at 5 k-points) and 17 s (bands at 52 k-points) on 16 vCPUs (AMD EPYC).", "r²SCANh single point (30 atoms, 18 k-points): 15 s on 32 vCPUs (AMD EPYC).", "Together these used 2.1 vCPU-hours."]}}